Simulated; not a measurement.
{"material": "amorphous Sn₆₅Ga₂₃Al₁₂ oxide", "family": "amorphous oxide semiconductors", "design": {"base": "Sn", "second": "Al", "second_percent": 12, "third": "Ga", "third_percent": 23, "fourth": null, "fourth_percent": 0}, "nominal_atomic_percent": {"Al": 4.25, "Ga": 8.14, "O": 64.6, "Sn": 23.01}, "method": "One cell of this glass, which learned potentials quenched from the melt and DFT then relaxed. One cell's values scatter about the glass's. Springs kept the hot anions from pairing. So fast a quench leaves more disorder than a real glass has, and the composition may really crystallise or unmix. VASP then calculated the cells in r²SCAN+rVV10 at one k-point, without spin. A cell counts as relaxed if no force is over 0.15 eV/Å. A learned potential proposes how the ions follow a strain or a field, and directions in which it slides are pinned. That can leave one cell's modulus a fifth too high. The moduli are Voigt's averages, an upper bound. Neighbours are counted within 1.32 times the cation's usual distance to its three nearest anions, and their means are over the cations. The mean bond length averages each kind of bond's median. The formation energy is from the elements' crystals and molecules, whose runs had their own cutoff and k-meshes, with no correction. The electrons' responses are plain r²SCAN's. ε∞ is from our DFT code, by perturbation theory on a 3×3×3 mesh, with the cells as VASP had relaxed them. The ions' part of κ is VASP's, with Born charges from a finite field at one k-point. The spectrum is VASP's, of independent electrons on a 3×3×3 mesh, with the empty bands raised by HSE06's shift. Tauc's line is fitted where α is 30,000 to 200,000 per cm, and no gap is given where it ends well below the cells' lowest transitions. The index is at 633 nm, from our DFT code's ε∞, with that spectrum's dispersion.", "check_against_measurements": {"summary": "Against measurements on dense films and bulk glasses of oxides and oxynitrides, this method's mean error, and its root-mean-square error in a change, were: density 1% low and 5% (45 cases); Young's modulus 18% low and 21% (29 cases); index 1% high and 3% (34 cases); dielectric constant κ 3% low and 37% (76 cases); Tauc gap 13% low and 23% (31 cases, and 1 with no value). Over amorphous materials of all sorts, they were 1% high and 2% for 50 bond lengths, and 1% high and 13% for 53 coordination numbers. No formation energy or thermal conductivity was compared. Those cases had ε∞ from VASP's finite field at one k-point, so the index and κ with our DFT code's ε∞ haven't been compared with measurements.", "properties": {"density": {"bar": "met", "least_change_taken_as_resolved": "12%"}, "Young's modulus": {"bar": "missed, with an error in a change of 21% (23% among films), against a bar of 11% and 64% for predicting no change", "least_change_taken_as_resolved": "26%"}, "refractive index": {"bar": "missed, with an error in a change of 4.1% among films, against a bar of 3.5% and 19% for predicting no change", "least_change_taken_as_resolved": "7%"}, "dielectric constant κ": {"bar": "missed, with an error in a change of 37% (45% among films), against a bar of 15% and 90% for predicting no change", "least_change_taken_as_resolved": "57%"}, "mean bond length": {"bar": "missed, with an error in a change of 2.7% among films, against a bar of 2% and 22% for predicting no change", "least_change_taken_as_resolved": "4%"}, "mean coordination number": {"bar": "missed, with an error in a change of 13% (15% among films), against a bar of 10% and 69% for predicting no change", "least_change_taken_as_resolved": "17%"}}}, "atoms_in_the_cell": {"Al": 4, "Ga": 8, "O": 64, "Sn": 23}, "density_g_per_cm3": 5.731, "mean_coordination": 5.371, "mean_bond_length_angstrom": 2.01, "formation_energy_ev_per_atom": -1.913, "static_dielectric_constant": 11.338, "refractive_index": 1.995, "electronic_dielectric_constant": 3.824, "hse06_gap_between_levels_at_gamma_ev": 2.764, "failures": ["It gave no elastic constants. They came out unstable, which this method's noise can cause."], "structure_from_the_learned_potential": {"cubic_cell_side_angstrom": 10.86, "positions_angstrom": {"Al": [[0.661, 10.271, 2.991], [6.942, 9.504, 0.609], [8.669, 7.511, 5.382], [8.376, 3.981, 0.692]], "Ga": [[3.332, 8.625, 2.346], [6.564, 4.723, 5.681], [8.806, 8.407, 2.275], [1.672, 9.566, 10.85], [3.02, 5.024, 10.392], [3.864, 3.608, 5.443], [2.237, 4.584, 2.34], [0.0, 2.935, 3.386]], "O": [[0.835, 4.917, 3.499], [8.008, 9.186, 5.141], [9.88, 9.56, 3.191], [5.399, 10.616, 5.681], [1.744, 5.665, 0.85], [5.719, 3.041, 5.678], [6.902, 8.865, 2.298], [0.706, 10.622, 1.247], [8.698, 1.581, 5.692], [0.218, 10.32, 5.177], [3.977, 7.482, 7.806], [6.63, 6.003, 8.588], [7.739, 6.068, 5.952], [4.195, 4.191, 8.938], [1.499, 1.496, 7.499], [4.764, 5.291, 6.102], [10.754, 1.929, 10.732], [1.842, 5.786, 9.147], [4.119, 1.145, 8.079], [10.303, 7.36, 1.782], [8.275, 2.385, 1.268], [2.152, 3.147, 10.062], [8.696, 9.806, 0.842], [4.66, 6.125, 10.438], [10.47, 10.095, 7.891], [8.952, 7.69, 7.24], [6.843, 8.141, 10.439], [5.266, 8.092, 5.212], [2.588, 9.788, 6.013], [6.993, 0.953, 7.716], [10.427, 7.239, 4.889], [6.662, 4.557, 0.938], [3.488, 1.053, 1.139], [0.463, 2.433, 5.145], [1.741, 0.232, 9.794], [0.561, 8.259, 10.19], [1.925, 0.537, 3.575], [1.126, 7.674, 7.218], [6.117, 5.233, 3.826], [8.838, 0.759, 9.726], [6.259, 2.538, 9.635], [10.116, 1.17, 2.968], [8.251, 4.195, 9.745], [2.632, 6.814, 5.407], [3.42, 1.827, 5.088], [7.841, 3.781, 7.085], [10.267, 5.045, 7.024], [2.567, 4.036, 6.783], [1.412, 2.87, 2.157], [5.365, 2.248, 3.045], [9.388, 3.995, 4.135], [3.581, 4.471, 3.774], [9.945, 2.415, 7.959], [9.706, 4.956, 1.276], [6.033, 0.004, 0.111], [7.196, 0.467, 3.949], [8.361, 7.014, 3.542], [3.18, 8.841, 0.575], [1.691, 8.778, 3.316], [4.05, 7.008, 2.661], [5.327, 9.503, 8.436], [3.758, 4.185, 1.182], [9.693, 6.572, 9.431], [4.447, 9.987, 3.146]], "Sn": [[8.566, 5.722, 7.879], [2.943, 2.7, 8.315], [4.349, 9.211, 6.704], [2.495, 6.083, 7.33], [5.605, 0.583, 9.203], [9.788, 3.362, 6.123], [8.095, 2.381, 8.743], [4.416, 6.381, 4.444], [5.407, 7.583, 9.3], [0.04, 6.365, 0.148], [1.757, 1.678, 0.547], [9.38, 0.831, 0.927], [5.952, 4.551, 9.859], [1.205, 8.323, 5.261], [10.853, 0.868, 8.878], [6.228, 9.51, 4.063], [9.98, 5.862, 3.265], [6.646, 1.33, 5.765], [5.326, 4.086, 2.394], [10.47, 8.224, 8.404], [1.703, 0.849, 5.606], [9.15, 0.004, 4.508], [3.809, 1.054, 3.078]]}}, "structure_relaxed_by_dft": {"cubic_cell_side_angstrom": 10.859, "positions_angstrom": {"Al": [[0.665, 10.256, 2.983], [6.938, 9.514, 0.613], [8.672, 7.513, 5.379], [8.377, 3.993, 0.684]], "Ga": [[3.346, 8.62, 2.333], [6.575, 4.717, 5.691], [8.808, 8.402, 2.265], [1.68, 9.567, 10.844], [3.019, 5.015, 10.394], [3.868, 3.604, 5.453], [2.252, 4.591, 2.343], [0.011, 2.939, 3.389]], "O": [[0.84, 4.92, 3.507], [8.01, 9.184, 5.136], [9.876, 9.568, 3.185], [5.401, 10.607, 5.682], [1.752, 5.67, 0.857], [5.721, 3.027, 5.677], [6.9, 8.866, 2.297], [0.716, 10.617, 1.247], [8.696, 1.581, 5.694], [0.215, 10.314, 5.181], [3.967, 7.476, 7.806], [6.627, 6.02, 8.599], [7.737, 6.083, 5.96], [4.193, 4.193, 8.92], [1.49, 1.5, 7.5], [4.771, 5.287, 6.108], [10.75, 1.938, 10.751], [1.825, 5.768, 9.142], [4.116, 1.155, 8.079], [10.314, 7.358, 1.773], [8.25, 2.396, 1.274], [2.153, 3.139, 10.068], [8.693, 9.817, 0.838], [4.649, 6.128, 10.447], [10.457, 10.106, 7.909], [8.96, 7.7, 7.235], [6.834, 8.143, 10.449], [5.261, 8.085, 5.21], [2.592, 9.784, 6.018], [6.991, 0.958, 7.717], [10.431, 7.244, 4.881], [6.664, 4.564, 0.932], [3.487, 1.037, 1.14], [0.461, 2.425, 5.15], [1.74, 0.241, 9.791], [0.573, 8.251, 10.186], [1.917, 0.53, 3.579], [1.118, 7.682, 7.22], [6.132, 5.219, 3.827], [8.833, 0.775, 9.733], [6.25, 2.549, 9.636], [10.109, 1.178, 2.962], [8.256, 4.197, 9.739], [2.632, 6.814, 5.399], [3.423, 1.817, 5.094], [7.836, 3.787, 7.086], [10.27, 5.053, 7.026], [2.549, 4.04, 6.777], [1.434, 2.865, 2.166], [5.375, 2.228, 3.029], [9.384, 3.999, 4.138], [3.587, 4.464, 3.775], [9.943, 2.42, 7.955], [9.723, 4.948, 1.269], [6.023, 0.014, 0.119], [7.199, 0.462, 3.944], [8.363, 7.01, 3.539], [3.209, 8.835, 0.548], [1.696, 8.768, 3.31], [4.053, 6.993, 2.657], [5.312, 9.51, 8.442], [3.775, 4.166, 1.176], [9.684, 6.575, 9.439], [4.448, 9.985, 3.149]], "Sn": [[8.565, 5.732, 7.884], [2.932, 2.709, 8.31], [4.354, 9.204, 6.704], [2.478, 6.086, 7.327], [5.602, 0.595, 9.207], [9.792, 3.366, 6.124], [8.09, 2.389, 8.739], [4.423, 6.37, 4.444], [5.389, 7.591, 9.316], [0.051, 6.362, 0.139], [1.757, 1.674, 0.554], [9.364, 0.848, 0.936], [5.942, 4.558, 9.856], [1.209, 8.323, 5.26], [10.85, 0.884, 8.883], [6.231, 9.503, 4.064], [9.985, 5.862, 3.264], [6.646, 1.319, 5.762], [5.346, 4.071, 2.392], [10.464, 8.233, 8.408], [1.704, 0.843, 5.61], [9.155, 0.011, 4.507], [3.803, 1.05, 3.081]]}}, "run_times": ["r²SCAN response to a field in our DFT code, 4 runs (96 to 99 atoms): 25 to 32 s each on one H100."]}